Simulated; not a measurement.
{"formula": "FrGdMo2O8", "space_group": "P-3m1", "property": "relaxed structure and formation energy", "method": {"name": "r²SCAN+U (U = 2.7 eV on Mo)", "program": "dft", "known_error": "On oxides and halides with a U in our tests, it missed measured formation enthalpies by 0.03 eV per atom and volumes by 1% on average."}, "notes": ["DFT took every step of the relaxation. No distortion of lower symmetry was looked for, except any that an order of spins or orbitals brings, so the crystal may be unstable against one.", "The values with spin–orbit coupling rest on a further run, with no atom moved and the spins started along c. All the others leave it out.", "The hull is built from a list of measured and predicted phases of these elements, in the same method. Most of those were relaxed by a learned potential and then loosely by DFT, which in a few left the potential's cell as it was.", "The energies of the metals with a U, and of O₂, F₂ and Cl₂, each have a shift that is fitted to measured formation enthalpies.", "A label such as O1 counts that element's sites, in the structure's order.", "Nearly all the compounds of Fr from which the hull is built are copies of like elements' compounds, so a missing competing phase is likelier than usual.", "Francium has no stable isotope, so this crystal is radioactive.", "In our tests on oxides, the gap in r²SCAN with a U missed measured ones by 0.5 eV on average, and was about as often too wide as too narrow.", "r²SCAN+U can choose the wrong magnetic order, or give one to a crystal that really has none."], "caution": "Some of these results are doubtful; see the notes after them.", "structure": {"cell": {"a": 6.066, "c": 8.434}, "sites": [["Fr", "1a", 0, 0, 0], ["Gd", "1b", 0, 0, 0.5], ["Mo", "2d", "1/3", "2/3", 0.268], ["O", "2d", "1/3", "2/3", 0.0637], ["O", "6i", 0.1727, 0.8273, 0.3355]], "relaxed_in": "r²SCAN+U (U = 2.7 eV on Mo)", "before_relaxation": {"source": "a guess, made by putting other elements into another crystal's structure, with its cell estimated from like compounds, by learned potentials and a fit to DFT's volumes", "space_group": "P-3m1", "cell": {"a": 6.09, "c": 8.414}, "sites": [["Fr", "1a", 0, 0, 0], ["Gd", "1b", 0, 0, 0.5], ["Mo", "2d", "1/3", "2/3", 0.2654], ["O", "2d", "1/3", "2/3", 0.0598], ["O", "6i", 0.1723, 0.8277, 0.3331]]}}, "values": {"formation_energy_eV_per_atom": -2.488, "energy_above_hull_meV_per_atom": 29, "band_gap_eV": 4.49, "gap_is_direct": false, "least_direct_gap_eV": 4.54, "density_g_per_cm3": 4.33, "volume_Å3_per_atom": 22.4, "magnetic_order": "ferromagnetic", "kind_of_order_is_decided_in_this_method": false, "net_moment_μB_per_formula_unit": 7.0, "formation_energy_with_spin_orbit_eV_per_atom": -2.487, "band_gap_with_spin_orbit_eV": 4.42, "dimensions_of_bonding": 3, "is_polar": false, "nearest_neighbours_Å": {"Mo–O": 1.72, "Gd–O": 2.28, "Fr–O": 3.36}, "neighbours": {"Fr": "12 O (6 at 3.36 and 6 at 3.54 Å)", "Gd": "6 O at 2.28 Å [GdO₆ octahedron, angles 87 to 93°]", "Mo": "4 O (1 at 1.72 and 3 at 1.78 Å) [MoO₄ tetrahedron]", "O1": "1 Mo at 1.72 Å and 3 Fr at 3.54 Å", "O2": "1 Mo at 1.78 Å, 1 Gd at 2.28 Å and 1 Fr at 3.36 Å"}, "lowest_mixture_of_other_formulas": [{"formula": "Gd2Mo3O12", "space_group": "C2/c", "share_of_atoms": 0.708, "formation_energy_eV_per_atom": -2.605, "structure_is_from": "the Materials Project"}, {"formula": "Fr2MoO4", "space_group": "Pnma", "share_of_atoms": 0.292, "formation_energy_eV_per_atom": -2.159, "structure_is_by_analogy": true}], "energy_above_that_mixture_meV_per_atom": -13}, "notes_on_the_results": {"notes": ["Another state ties with parallel spins, which are shown by convention.", "The lowest orders that were compared lie within 1 meV per magnetic atom of each other, so in this method the crystal would order only below about 10 K, if at all, unless other pairs of spins couple more strongly.", "Through its 6 O, Gd shares corners with 6 Mo. Through its 4 O, Mo shares corners with 3 Gd. That count leaves out Fr.", "The formation energy is relative to bcc Fr (a calculated form, as the solid has never been made), ferromagnetic hcp Gd, Mo's fitted energy and O₂'s fitted energy.", "The crystal lies 29 meV per atom above another structure of this formula, one built by analogy with a form of CsGdMo₂O₈, in space group P2/c. That structure has a formation energy of −2.517 eV per atom and 16.8 Å³ per atom, and is listed with 24 atoms in its primitive cell. On its own mesh of k-points, that structure's gap is 4.0 eV in r²SCAN+U (a full calculation may find another magnetic order, and a gap that differs by about 1 eV).", "The relaxed crystal is itself among the listed phases, one built by analogy with a form of CsYMo₂O₈.", "The magnetic order is undecided, since the lowest states are too close to rank with confidence.", "The gap depends on the order: in r²SCAN+U and on the same k-points, another state, with opposed spins and no net moment, has a gap that is 0.09 eV wider.", "Occupations of the d shells' natural orbitals, out of 1 for each spin, with U = 2.7 eV on Mo: Mo, 0.40 × 3, 0.38 × 2 in both spins.", "The band gap is indirect, from K to Γ. Both edges of the gap belong to the majority spin. The least direct gap within one spin lies at Γ."]}, "run_times": {"relaxation_and_ground_state": ["r²SCAN+U single point, 6 runs (spin-polarised): from 29 s (12 atoms, 36 k-points, light settings) to 83 s (12 atoms, 144 k-points) on 4 vCPUs (Intel Xeon), summing to 5.3 min.", "r²SCAN+U single point, 2 runs (24 atoms, spin-polarised): 34 s (32 k-points, light settings) and 97 s (72 k-points) on 16 vCPUs (Intel Xeon).", "r²SCAN+U relaxation (12 atoms, 36 k-points, spin-polarised, 5 steps): 1.8 min on 4 vCPUs (Intel Xeon).", "r²SCAN+U single point with band energies (12 atoms, 144 k-points, bands at 47 k-points, spin-polarised): 32 s on 16 vCPUs (Intel Xeon).", "r²SCAN+U single point with band energies, 2 runs (12 atoms, spin-polarised): 46 s (36 k-points, bands at 10 k-points) and 93 s (144 k-points, bands at 8 k-points) on 4 vCPUs (Intel Xeon).", "r²SCAN+U+SOC single point with band energies (12 atoms, 36 k-points, bands at 10 k-points): 42 s on 16 vCPUs (Intel Xeon).", "Together these used 92 vCPU-minutes."]}}